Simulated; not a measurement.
{"material": "amorphous Si₁₁Te₈₉", "family": "selector and phase-change alloys", "design": {"base": "Te", "second": "Si", "second_percent": 11, "third": null, "third_percent": 0, "fourth": null, "fourth_percent": 0}, "nominal_atomic_percent": {"Si": 11.0, "Te": 89.0}, "method": "One cell of this glass, which learned potentials quenched from the melt and DFT then relaxed. One cell's values scatter about the glass's. The melts were cooled under a load, which was chosen to bring six trial glasses near their measured densities. So fast a quench leaves more disorder than a real glass has, and the composition may really crystallise or unmix. VASP then calculated the cells in r²SCAN+rVV10 at one k-point, without spin. A learned potential proposes how the ions follow a strain or a field, and directions in which it slides are pinned. That can leave one cell's modulus a fifth too high. The moduli are Voigt's averages, an upper bound. Neighbours are counted within 0.4 Å of the sum of their covalent radii but not across four-membered rings, and their means are over the atoms. The mean bond length averages each kind of bond's median. The formation energy is from the elements' crystals and molecules, with no correction. The electrons' responses are plain r²SCAN's. The spectrum is of independent electrons on a finer mesh, with the empty bands raised by HSE06's shift. Tauc's line is fitted where α is 100,000 to 400,000 per cm. The index is at 1550 nm, from that spectrum alone. The index leaves out the defects' absorption, below the Tauc gap or under 0.25 eV in r²SCAN. A nearly gapless cell's index can be a fifth from the others'.", "check_against_measurements": {"summary": "Against measurements on chalcogenide films and glasses, this method's mean error, and its root-mean-square error in a change, were: density 3% low and 4% (32 cases, and 1 with no value); Young's modulus 14% low and 20% (32 cases); index 7% high and 11% (18 cases); dielectric constant κ 4% high and 24% (8 cases, and 2 with no value); Tauc gap 22% low and 29% (27 cases). Over amorphous materials of all sorts, they were 1% high and 2% for 50 bond lengths, and 1% high and 13% for 53 coordination numbers. Between like materials the Tauc gap did no better than predicting no change. There were too few cases to judge dielectric constant κ. No formation energy or thermal conductivity was compared.", "properties": {"density": {"bar": "met", "least_change_taken_as_resolved": "10%"}, "Young's modulus": {"bar": "missed, with an error in a change of 20%, against a bar of 13% and 44% for predicting no change", "least_change_taken_as_resolved": "22%"}, "refractive index": {"bar": "missed, with an error in a change of 11%, against a bar of 3.5% and 22% for predicting no change", "least_change_taken_as_resolved": "13%"}, "mean bond length": {"bar": "missed, with an error in a change of 2.7% among films, against a bar of 2% and 22% for predicting no change", "least_change_taken_as_resolved": "4%"}, "mean coordination number": {"bar": "missed, with an error in a change of 13% (15% among films), against a bar of 10% and 69% for predicting no change", "least_change_taken_as_resolved": "17%"}}, "failed": {"Tauc gap, between like materials": "an error in a change of 29%, against a bar of 9% and 24% for predicting no change"}}, "atoms_in_the_cell": {"Si": 11, "Te": 89}, "density_g_per_cm3": 5.403, "youngs_modulus_gpa": 18.626, "mean_coordination": 2.46, "mean_bond_length_angstrom": 2.759, "formation_energy_ev_per_atom": 0.092, "refractive_index": 4.729, "bulk_modulus_gpa": 16.472, "shear_modulus_gpa": 7.101, "hse06_gap_between_levels_at_gamma_ev": 0.417, "failures": ["It gave no response to a field. Its gap in r²SCAN is under 0.25 eV, which is too narrow for a finite field."], "structure_from_the_learned_potential": {"cubic_cell_side_angstrom": 15.232, "positions_angstrom": {"Si": [[10.224, 11.402, 10.367], [9.313, 15.012, 5.908], [7.333, 14.062, 6.832], [1.391, 12.13, 13.825], [9.916, 6.78, 4.13], [2.655, 13.423, 10.71], [12.757, 1.758, 13.713], [7.437, 10.487, 11.945], [6.421, 1.827, 5.53], [9.091, 6.417, 7.515], [15.216, 0.424, 0.15]], "Te": [[7.458, 9.689, 2.863], [4.617, 11.391, 5.065], [2.918, 4.026, 10.99], [11.62, 2.95, 6.783], [5.625, 1.428, 1.407], [10.58, 9.528, 13.895], [14.865, 4.3, 8.137], [13.178, 11.685, 8.189], [7.243, 3.701, 1.624], [12.278, 2.555, 2.644], [9.481, 9.201, 4.76], [7.558, 10.242, 14.492], [5.619, 7.218, 11.47], [0.764, 7.295, 3.585], [4.747, 1.089, 12.051], [8.835, 1.897, 11.562], [2.112, 11.81, 3.685], [7.532, 13.357, 2.128], [5.081, 12.25, 0.82], [3.2, 13.846, 2.147], [3.55, 13.159, 8.389], [9.331, 9.063, 10.943], [8.277, 12.775, 11.245], [14.392, 13.415, 3.741], [11.226, 7.735, 7.322], [15.149, 4.113, 10.878], [2.077, 7.618, 10.381], [4.471, 7.01, 5.39], [10.94, 0.467, 7.736], [6.872, 7.058, 2.243], [10.257, 13.071, 4.55], [5.964, 4.264, 11.1], [11.107, 5.415, 12.822], [1.051, 13.481, 7.28], [8.3, 5.331, 5.396], [10.739, 2.765, 14.872], [3.039, 10.539, 14.812], [2.783, 1.858, 6.405], [9.605, 6.289, 1.678], [9.453, 0.494, 0.839], [14.693, 8.341, 9.684], [13.28, 10.931, 5.374], [3.274, 8.116, 2.77], [1.117, 11.547, 11.378], [7.274, 7.991, 8.252], [5.468, 14.731, 5.264], [14.436, 11.749, 14.996], [10.366, 11.76, 7.854], [8.68, 1.689, 4.368], [12.269, 6.24, 4.869], [0.493, 0.521, 2.622], [13.02, 14.648, 14.65], [3.834, 9.379, 6.723], [3.515, 5.254, 1.586], [0.678, 9.999, 5.963], [0.672, 5.004, 1.959], [13.128, 9.086, 12.677], [6.92, 15.172, 9.049], [7.062, 1.148, 13.626], [12.472, 12.009, 11.232], [6.064, 7.162, 14.249], [4.724, 13.446, 12.161], [8.809, 12.933, 14.956], [0.226, 9.588, 1.203], [5.286, 6.103, 8.005], [11.814, 14.341, 2.645], [12.711, 5.291, 2.102], [1.737, 7.645, 13.067], [3.267, 2.562, 0.512], [1.322, 0.324, 11.084], [11.28, 10.817, 1.091], [14.969, 2.783, 14.442], [12.895, 8.916, 2.192], [6.75, 4.325, 13.946], [5.138, 10.115, 11.119], [12.721, 1.693, 11.208], [10.664, 15.051, 11.717], [4.665, 3.352, 4.624], [2.787, 4.995, 13.544], [13.522, 6.446, 13.605], [13.694, 2.381, 5.039], [0.086, 7.456, 7.148], [6.656, 2.496, 7.982], [9.474, 4.57, 9.224], [7.269, 11.617, 7.096], [2.003, 14.645, 14.093], [0.559, 0.778, 8.27], [11.693, 6.013, 10.116], [2.172, 4.507, 7.028]]}}, "structure_relaxed_by_dft": {"cubic_cell_side_angstrom": 15.305, "positions_angstrom": {"Si": [[10.362, 11.547, 10.437], [9.214, 15.023, 5.832], [7.237, 14.099, 6.767], [1.558, 12.234, 14.018], [9.807, 6.721, 4.254], [2.796, 13.411, 10.903], [12.901, 1.792, 13.477], [7.578, 10.668, 12.017], [6.258, 1.723, 5.499], [9.018, 6.39, 7.721], [0.019, 0.467, 0.052]], "Te": [[7.765, 9.989, 2.725], [4.81, 11.209, 5.281], [3.723, 4.026, 11.17], [11.597, 2.897, 6.734], [5.501, 1.382, 1.163], [10.709, 9.749, 13.963], [14.958, 4.366, 8.33], [13.137, 11.681, 7.943], [7.135, 3.629, 1.687], [12.078, 2.212, 2.69], [9.606, 9.145, 4.916], [7.736, 10.471, 14.594], [6.016, 7.431, 11.537], [0.695, 7.396, 3.733], [4.656, 1.116, 11.962], [8.915, 1.667, 11.518], [1.89, 11.817, 3.802], [7.403, 13.775, 2.009], [5.026, 12.123, 1.264], [2.882, 13.825, 2.164], [3.519, 13.068, 8.529], [9.433, 9.207, 10.977], [8.408, 12.953, 11.287], [14.453, 13.311, 3.76], [11.038, 7.859, 7.307], [0.193, 3.849, 10.975], [1.705, 7.545, 10.674], [4.41, 7.088, 5.624], [10.952, 0.344, 7.571], [6.731, 7.553, 2.135], [10.088, 13.058, 4.414], [6.532, 4.41, 11.134], [11.425, 5.684, 12.673], [0.885, 13.397, 7.734], [8.133, 5.375, 5.591], [10.73, 2.913, 14.311], [3.35, 10.602, 14.667], [2.642, 1.756, 6.407], [9.362, 6.181, 1.804], [9.472, 0.888, 0.469], [14.393, 8.343, 9.925], [13.289, 10.899, 5.233], [3.283, 8.09, 2.898], [1.106, 11.663, 11.605], [7.076, 7.812, 8.601], [5.318, 14.693, 5.239], [14.719, 11.944, 15.303], [10.355, 12.038, 7.944], [8.533, 1.68, 4.376], [12.202, 6.056, 4.721], [0.448, 0.496, 2.545], [13.132, 14.794, 14.509], [3.61, 9.402, 6.971], [3.216, 5.266, 1.651], [0.663, 9.993, 6.101], [0.376, 5.18, 1.97], [13.34, 9.294, 12.779], [6.957, 15.243, 9.029], [7.084, 1.158, 13.693], [12.619, 12.115, 11.289], [6.983, 7.322, 14.231], [4.859, 13.53, 12.343], [8.961, 13.178, 15.135], [0.377, 9.748, 1.359], [5.036, 5.915, 8.15], [11.873, 14.318, 2.761], [12.334, 5.036, 2.071], [1.884, 7.811, 13.359], [3.156, 2.707, 0.205], [1.519, 0.334, 11.239], [11.445, 10.977, 1.108], [15.045, 2.838, 14.428], [13.094, 9.085, 2.235], [7.031, 4.327, 14.073], [5.295, 10.22, 11.183], [12.934, 1.748, 10.968], [10.949, 15.038, 11.558], [4.509, 3.211, 4.51], [3.225, 5.108, 13.786], [13.745, 6.619, 13.765], [13.627, 2.301, 4.962], [0.024, 7.407, 7.361], [6.373, 2.444, 7.938], [9.636, 4.54, 9.333], [7.255, 11.571, 6.803], [2.155, 14.754, 14.232], [0.617, 0.738, 8.489], [12.029, 5.986, 9.921], [2.104, 4.43, 6.97]]}}, "run_times": ["melt and quench on a learned NEP in LAMMPS, and an anneal on PET-MAD-S 1.6, 6 runs (100 atoms): 1,005 to 1,148 s each on 4 vCPUs (AMD EPYC).", "r²SCAN+rVV10 relaxation in VASP, 6 runs (100 atoms): 1,029 to 2,145 s each on 16 vCPUs (AMD EPYC, Intel Xeon).", "a step, with no result, 4 runs: 82 to 144 s each on 16 vCPUs (AMD EPYC, Intel Xeon).", "r²SCAN+rVV10 elastic constants in VASP, 6 runs (100 atoms): 1,068 to 2,485 s each on 16 vCPUs (AMD EPYC, Intel Xeon).", "HSE06 levels in VASP, 4 runs (100 atoms): 178 to 232 s each on 16 vCPUs (AMD EPYC, Intel Xeon).", "r²SCAN optical spectrum in VASP, 4 runs (100 atoms): 479 to 657 s each on 16 vCPUs (AMD EPYC, Intel Xeon)."]}